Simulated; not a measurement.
{"formula": "MnCuAs", "space_group": "P4/nmm", "property": "surface energy and work function", "of": {"face": "(1 1 1)", "termination": "As, with Mn at 0.19 Å beneath it as cut"}, "method": {"name": "r²SCAN on a slab", "program": "dft", "known_error": "In our r²SCAN tests on four faces of Fe and Ni, work functions were 0.25 to 1.0 eV too low, and Fe's mean surface energy matched measurement; other magnets' are untested."}, "notes": ["The slab was started in the crystal's magnetic order, and no other was tried at the face.", "The surface stress is rough: in our test on one face of a metal, it went from 0.8 to 1.9 N/m with the mesh and the thickness.", "The moments are sizes, for each element's outermost atoms, however deep those lie. Each is within a sphere whose radius is about 0.4 of its atom's shortest bond, so a change in that bond at the face changes the value by that alone.", "The cut breaks 10.9 Cu–As (2.51 Å), 10.9 Mn–As (2.73 Å), 10.9 Mn–Cu (2.85 Å) and 5.5 Cu–Cu (2.69 Å) bonds per nm², for the two new faces together.", "The slab is bare and stoichiometric. A learned potential (PET-OMat) chose its cut and starting positions, from which r²SCAN relaxed it. A reconstruction may have been missed, and no other thickness was tried.", "The remaining notes are on the crystal's structure and ground state.", "r²SCAN can give a metal moments that are too large, or that the real one lacks, and can choose the wrong order.", "r²SCAN's large moments on Mn made several metals' volumes over 5% too large in our tests."], "values": {"surface_energy_J_per_m2": 0.66, "work_function_eV": 4.37, "tensile_surface_stress_averaged_over_directions_N_per_m": 2.2, "outer_atoms_move_out_from_slab_middle_A": {"As": 0.01}, "moment_within_spheres_of_topmost_atoms_μB": {"Mn": 4.1}, "their_moment_within_spheres_in_the_crystal_μB": {"Mn": 3.97}}, "structure": {"origin_choice": 2, "cell": {"a": 3.803, "c": 6.266}, "sites": [["Mn", "2c", 0.25, 0.25, 0.3395], ["Cu", "2a", 0.75, 0.25, 0], ["As", "2c", 0.25, 0.25, 0.7375]], "relaxed_in": "r²SCAN", "starting_structure": "a calculated one from the Materials Project", "slab": {"atoms": 30, "thickness_A": 12.4, "surface_cell": {"a": 5.38, "b": 7.33, "gamma": 68.5}}}, "ground_state": {"method": "r²SCAN", "program": "dft", "energy_above_hull_meV_per_atom": 54, "magnetic_order": "antiferromagnetic"}, "run_times": {"this_property": ["The learned potential PET-OMat, first guess at the structure, which DFT may not use (6 atoms): 14 s on 4 vCPUs (AMD EPYC).", "The learned potential PET-OMat, screening and relaxations of candidate slabs, 3 runs (at most 96 atoms): from 18 s (1 face) to 2.2 min (12 faces) on 16 vCPUs (Intel Xeon), summing to 3.1 min.", "r²SCAN relaxation in a fixed cell, 4 runs (spin-polarised, cell with vacuum): from 54 s (12 atoms, 100 k-points, 4 steps) to 21 min (36 atoms, 25 k-points, 6 steps) on 16 vCPUs, summing to 46 min.", "r²SCAN single point, 8 runs (spin-polarised): from 32 s (12 atoms, 225 k-points, cell with vacuum) to 17 min (36 atoms, 64 k-points, cell with vacuum) on 16 vCPUs (AMD EPYC), summing to 49 min.", "Together these used 26 vCPU-hours.", "These runs were for 4 cuts of its faces together."]}}